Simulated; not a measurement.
{"formula": "Mn6SiB2", "space_group": "Immm", "property": "relaxed structure and formation energy", "method": {"name": "r²SCAN", "program": "dft", "known_error": "On magnetic metals in our tests, it missed measured formation enthalpies by 0.08 eV per atom and volumes by 2% on average. Its competing phases and elements may have used one too. Put on one zero, their energies agreed within 0.13 meV per atom in nine of ten, but about one magnetic run in fifty ended in another state."}, "notes": ["A learned potential took the relaxation's first steps, and DFT finished it. No distortion of lower symmetry was looked for, except any that an order of spins or orbitals brings, so the crystal may be unstable against one.", "The hull is built from a list of measured and predicted phases of these elements, in the same method. Most of those were relaxed by a learned potential and then loosely by DFT, which in a few left the potential's cell as it was.", "In our tests the cohesive energies of 22 transition metals missed by 0.4 eV per atom on average, and a compound carries its elements' errors in proportion.", "The states at the Fermi level are averaged over about 0.1 eV.", "A label such as Mn1 counts that element's sites, in the structure's order.", "Our list of phases has no other structure of this formula, so none was compared.", "r²SCAN can give a metal moments that are too large, or that the real one lacks, and can choose the wrong order."], "structure": {"cell": {"a": 6.868, "b": 7.134, "c": 7.691}, "sites": [["Mn", "8l", 0, 0.2061, 0.2436], ["Mn", "8m", 0.3035, 0, 0.3215], ["Mn", "8n", 0.2866, 0.1946, 0], ["Si", "2a", 0, 0, 0], ["Si", "2c", 0.5, 0.5, 0], ["B", "4g", 0, 0.3728, 0], ["B", "4j", 0.5, 0, 0.1172]], "relaxed_in": "r²SCAN", "before_relaxation": {"source": "a calculated one from the Alexandria database", "space_group": "Immm", "cell": {"a": 6.71, "b": 6.877, "c": 7.623}, "sites": [["Mn", "8l", 0, 0.2012, 0.2448], ["Mn", "8m", 0.2996, 0, 0.321], ["Mn", "8n", 0.2883, 0.1926, 0], ["Si", "2a", 0, 0, 0], ["Si", "2c", 0.5, 0.5, 0], ["B", "4g", 0, 0.3602, 0], ["B", "4j", 0.5, 0, 0.1174]]}}, "values": {"formation_energy_eV_per_atom": -0.249, "energy_above_hull_meV_per_atom": 85, "cohesive_energy_eV_per_atom": 4.3, "band_gap_eV": 0.0, "states_at_fermi_level_per_eV_per_atom": 0.44, "unenhanced_sommerfeld_coefficient_mJ_per_K2_per_mol_of_atoms": 1.04, "density_g_per_cm3": 6.69, "volume_Å3_per_atom": 10.47, "magnetic_order": "antiferromagnetic", "kind_of_order_is_decided_in_this_method": true, "net_moment_μB_per_formula_unit": 0.0, "dimensions_of_bonding": 3, "is_polar": false, "nearest_neighbours_Å": {"B–B": 1.8, "Mn–B": 2.07, "Mn–Si": 2.38}, "neighbours": {"Mn1": "2 B at 2.22 and 2.35 Å, 2 Si at 2.38 and 2.46 Å and 9 Mn at 2.54 to 2.94 Å", "Mn2": "3 B (1 at 2.07 and 2 at 2.13 Å), 1 Si at 2.50 Å and 10 Mn at 2.54 to 2.84 Å", "Mn3": "3 B (2 at 2.21 and 1 at 2.34 Å), 2 Si at 2.41 and 2.63 Å and 10 Mn at 2.56 to 2.93 Å", "Si1": "8 Mn (4 at 2.38 and 4 at 2.41 Å) and 2 B at 2.66 Å", "Si2": "12 Mn (4 at 2.46, 4 at 2.50 and 4 at 2.63 Å) [icosahedron]", "B1": "1 B at 1.82 Å, 8 Mn (4 at 2.13, 2 at 2.22 and 2 at 2.34 Å) and 1 Si at 2.66 Å", "B2": "1 B at 1.80 Å and 8 Mn (2 at 2.07, 4 at 2.21 and 2 at 2.35 Å)"}, "shortest_distances_of_other_pairs_Å": {"Si–Si": 3.85}, "lowest_mixture_of_other_formulas": [{"formula": "MnB", "space_group": "Pnma", "share_of_atoms": 0.444, "formation_energy_eV_per_atom": -0.468, "structure_is_from": "the Materials Project"}, {"formula": "Mn3Si", "space_group": "I4/mmm", "share_of_atoms": 0.444, "formation_energy_eV_per_atom": -0.283, "structure_is_from": "our own calculations"}, {"formula": "Mn", "share_of_atoms": 0.111}], "energy_above_that_mixture_meV_per_atom": 85}, "notes_on_the_results": {"notes": ["The formation energy is relative to antiferromagnetic δ-Mn (lower in r²SCAN than its usual form), diamond Si and α-rhombohedral B."]}, "run_times": {"relaxation_and_ground_state": ["The learned potential PET-OMat, first guess at the structure, which DFT may not use (18 atoms): 8 s on 4 vCPUs (Intel Xeon).", "r²SCAN single point, 43 runs (spin-polarised): from 10 s to 1.7 min (both of those: 18 atoms, 256 k-points, light settings) on 16 vCPUs, summing to 22 min.", "r²SCAN single point, 31 runs (18 atoms): from 9 s (256 k-points, light settings) to 3.5 min (256 k-points, spin-polarised, light settings) on 4 vCPUs, summing to 37 min.", "r²SCAN single point, 4 runs (spin-polarised): from 4 s (36 atoms, 128 k-points, light settings) to 5 s (18 atoms, 500 k-points) on one H100 GPU, summing to 18 s.", "r²SCAN relaxation (18 atoms, 6×6×6 k-mesh, spin-polarised, 8 steps): 5 s on one H100 GPU.", "r²SCAN relaxation, 10 runs (spin-polarised): from 13 s (18 atoms, 6×6×6 k-mesh, 4 steps) to 2.5 min (18 atoms, 6×6×6 k-mesh, 14 steps) on 16 vCPUs, summing to 10 min.", "r²SCAN single point, 3 runs (18 atoms, 256 k-points, spin-polarised, light settings): 3.6 to 24 min each on 4 vCPUs, summing to 37 min.", "r²SCAN single point, 4 runs (spin-polarised, light settings): from 2.4 min to 4.1 min (both of those: 18 atoms, 256 k-points) on one H100 GPU, summing to 13 min.", "r²SCAN single point, 6 runs (18 atoms, 256 k-points, spin-polarised, light settings): 90 s to 12 min each on 16 vCPUs, summing to 32 min.", "r²SCAN single point (18 atoms, 256 k-points, spin-polarised, light settings): 7.2 min on 32 vCPUs (Intel Xeon).", "r²SCAN single point, with its SCF unconverged, 3 runs (18 atoms, 256 k-points, spin-polarised, light settings): 13 to 26 min each on 4 vCPUs (Intel Xeon), summing to 59 min.", "r²SCAN single point, with its SCF unconverged, 2 runs (18 atoms, 256 k-points, spin-polarised, light settings): 7.7 to 14 min each on 16 vCPUs.", "r²SCAN single point with band energies (36 atoms, 250 k-points, bands at 138 k-points, spin-polarised): 86 s on 16 vCPUs (AMD EPYC).", "Together these used 36 vCPU-hours and 13 min of an H100."]}}